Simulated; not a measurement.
{"formula": "Ru2Pt3", "space_group": "R-3m", "property": "surface energy and work function", "of": {"face": "(0 0 0 1)", "terminations": ["Pt, with Pt at 2.39 Å and Ru at 4.66 Å beneath it as cut", "Pt, with Ru at 2.27 Å beneath it as cut"]}, "method": {"name": "r²SCAN on a slab", "program": "dft", "known_error": "In our r²SCAN tests, work functions were 0.2 eV too low on average and up to 0.7 (37 faces of 16 crystals), and five elements' mean surface energies within 21% of measurement; compounds' are untested."}, "notes": ["The surface stress is rough: in our test on one face of a metal, it went from 0.8 to 1.9 N/m with the mesh and the thickness.", "The cut breaks 46.7 Pt–Pt (2.86 Å) bonds per nm², for the two new faces together.", "The slab's two sides differ, so its energy and stress are their means, and any pair of numbers is in the order of the terminations.", "The slab is bare and stoichiometric. A learned potential (PET-OMat) chose its cut and starting positions, from which r²SCAN relaxed it, with its middle held. A reconstruction may have been missed, and no other thickness was tried.", "The values leave out spin–orbit coupling."], "caution": "Some of these results are doubtful; see the notes after them.", "structure": {"cell": {"a": 2.724, "c": 34.09}, "sites": [["Ru", "6c", 0, 0, 0.1966], ["Pt", "3a", 0, 0, 0], ["Pt", "6c", 0, 0, 0.4034]], "relaxed_in": "r²SCAN", "starting_structure": "a calculated one from the Alexandria database", "slab": {"atoms": 5, "thickness_A": 11.4, "surface_cell": {"a": 2.72, "b": 2.72, "gamma": 120.0}}}, "values": {"mean_surface_energy_J_per_m2": 1.32, "work_function_eV": [5.84, 5.31], "mean_tensile_surface_stress_averaged_over_directions_N_per_m": 4.5, "outer_atoms_move_out_from_slab_middle_A": [{"Pt": -0.01}, {"Pt": 0.01}]}, "ground_state": {"method": "r²SCAN", "program": "dft", "energy_above_hull_meV_per_atom": 18, "magnetic_order": "none"}, "notes_on_the_results": {"notes": ["The final run, on a finer mesh than the relaxation's, leaves forces of up to 0.09 eV/Å, so the moves are rough."]}, "run_times": {"this_property": ["The learned potential PET-OMat, first guess at the structure, which DFT may not use (5 atoms): 10 s on 4 vCPUs (Intel Xeon).", "The learned potential PET-OMat, screening and relaxations of candidate slabs, 3 runs (at most 112 atoms): from 35 s (1 face) to 77 s (14 faces) on 16 vCPUs, summing to 2.6 min.", "r²SCAN relaxation in a fixed cell (5 atoms, 196 k-points, cell with vacuum, 4 steps): 19 s on 4 vCPUs (AMD EPYC).", "r²SCAN single point, 2 runs (5 atoms): 9 s (400 k-points, cell with vacuum) and 40 s (2,400 k-points) on 4 vCPUs.", "r²SCAN relaxation in a fixed cell, 3 runs (cell with vacuum): from 1.8 min (30 atoms, 56 k-points, 6 steps) to 3.8 min (60 atoms, 28 k-points, 6 steps) on 16 vCPUs (Intel Xeon), summing to 7.9 min.", "r²SCAN single point, 4 runs: from 75 s (10 atoms, 1,680 k-points) to 2.8 min (60 atoms, 60 k-points, cell with vacuum) on 16 vCPUs (Intel Xeon), summing to 7.5 min.", "r²SCAN single point, 2 runs (5 atoms, 2,800 k-points): 2.0 to 2.1 min each on 4 vCPUs (Intel Xeon).", "Together these used 5.2 vCPU-hours.", "These runs were for 4 cuts of its faces together."]}}